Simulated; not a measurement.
{"formula": "Sr3LaCr2Mo2O12", "space_group": "Pm", "property": "electronic permittivity and Born charges", "method": {"name": "HSE06 perturbation theory, with the ions held, on the structure from r²SCAN+U (U = 1 eV on Cr and 2.7 eV on Mo), in its magnetic order", "program": "dft", "known_error": "In our tests of HSE06 on 15 magnetic insulators, beside four in which it gave no value or didn't finish, the electronic permittivity was typically 6% from the measured one, and no crystal's mean error was much over 10%, except in two compounds of Eu, whose values were 20 and 51% too high, but no tested crystal had a moment on a 4d or 5d metal."}, "notes": ["The indices and the reflectance, at normal incidence, hold well below the gap and above the vibrations, and the polarisability is by Clausius and Mossotti's relation. A single permittivity is a mean over directions, and the single index and the reflectance follow from the mean electronic permittivity. The principal indices are listed lowest first, and the birefringence is their spread.", "Tensors have x along a and y in the plane of a and b, and a Born tensor is that of the atom at its site's listed position, with a row for each direction of the field. An element's sites are numbered in the structure's order.", "The remaining notes are on the crystal's structure and ground state.", "The gap in r²SCAN+U may be too narrow, but a U on Mo or W can also open a gap in a crystal that is really a metal.", "r²SCAN+U can choose the wrong magnetic order, or give one to a crystal that really has none."], "caution": "Some of these results are doubtful; see the notes after them.", "values": {"electronic_permittivity": 6.14, "refractive_index": 2.48, "principal_refractive_indices": [2.444, 2.454, 2.535], "birefringence": 0.09, "reflectance_below_the_gap": 0.181, "electronic_polarisability_Å3_per_formula_unit": 36.7, "electronic_permittivity_tensor": [[6.02, 0, -0.02], [0, 5.98, 0], [-0.02, 0, 6.42]], "born_charges_e": [{"site": "Sr1", "mean": 2.64, "tensor": [[2.75, 0, 0.07], [0, 2.56, 0], [-0.09, 0, 2.6]]}, {"site": "Sr2", "mean": 2.62, "tensor": [[2.69, 0, 0.04], [0, 2.66, 0], [-0.1, 0, 2.51]]}, {"site": "Sr3", "mean": 2.51, "tensor": [[2.51, 0, 0.07], [0, 2.55, 0], [0.04, 0, 2.49]]}, {"site": "La", "mean": 4.27, "tensor": [[4.23, 0, 0.24], [0, 4.24, 0], [0.13, 0, 4.34]]}, {"site": "Cr1", "mean": 4.14, "tensor": [[4.14, 0, -0.42], [0, 4.47, 0], [0.05, 0, 3.81]]}, {"site": "Cr2", "mean": 4.14, "tensor": [[4.3, 0, -0.04], [0, 3.88, 0], [0.3, 0, 4.24]]}, {"site": "Mo1", "mean": 7.16, "tensor": [[6.47, 0, 0.36], [0, 7.03, 0], [-0.51, 0, 7.99]]}, {"site": "Mo2", "mean": 4.98, "tensor": [[5.42, 0, -0.16], [0, 4.79, 0], [-0.28, 0, 4.72]]}, {"site": "O1", "mean": -2.94, "tensor": [[-1.72, 0, 0.05], [0, -2.1, 0], [0.45, 0, -5.01]]}, {"site": "O2", "mean": -2.69, "tensor": [[-1.73, 0, 0.36], [0, -1.61, 0], [0.53, 0, -4.74]]}, {"site": "O3", "mean": -2.63, "tensor": [[-2.41, 0, -0.03], [0, -1.48, 0], [-0.06, 0, -3.99]]}, {"site": "O4", "mean": -2.63, "tensor": [[-1.88, 0, 0.2], [0, -1.46, 0], [0.01, 0, -4.56]]}, {"site": "O5", "mean": -2.64, "tensor": [[-2.99, 1.39, -0.18], [1.51, -3.2, 0.08], [-0.07, -0.03, -1.74]]}, {"site": "O6", "mean": -2.64, "tensor": [[-2.99, 1.26, 0.09], [1.36, -3.19, 0.17], [0.24, 0.09, -1.75]]}, {"site": "O7", "mean": -2.72, "tensor": [[-3.2, -1.35, -0.14], [-1.12, -3.09, -0.02], [-0.51, -0.2, -1.87]]}, {"site": "O8", "mean": -2.78, "tensor": [[-3.21, -1.46, -0.14], [-1.38, -3.28, -0.45], [0.09, -0.21, -1.84]]}]}, "structure": {"cell": {"a": 5.616, "b": 5.566, "c": 7.787, "beta": 90.37}, "sites": [["Sr", "1a", 0, 0, 0], ["Sr", "1a", 0.0051, 0, 0.497], ["Sr", "1b", 0.4949, 0.5, 0.499], ["La", "1b", 0.5036, 0.5, 0.0006], ["Cr", "1a", 0.5002, 0, 0.2483], ["Cr", "1b", 1.0001, 0.5, 0.7491], ["Mo", "1a", 0.4987, 0, 0.7469], ["Mo", "1b", 1.0013, 0.5, 0.2511], ["O", "1a", 0.4535, 0, 0.994], ["O", "1a", 0.5491, 0, 0.5062], ["O", "1b", 0.0713, 0.5, 0.9954], ["O", "1b", 0.9412, 0.5, 0.5038], ["O", "2c", 0.251, 0.2509, 0.7239], ["O", "2c", 0.2564, 0.249, 0.2719], ["O", "2c", 0.7419, 0.2516, 0.2174], ["O", "2c", 0.7448, 0.2557, 0.7851]], "relaxed_in": "r²SCAN+U (U = 1 eV on Cr and 2.7 eV on Mo)", "starting_structure": "a calculated one from the Materials Project"}, "ground_state": {"method": "r²SCAN+U", "program": "dft", "energy_above_hull_meV_per_atom": 15, "magnetic_order": "ferrimagnetic"}, "notes_on_the_results": {"notes": ["Where the gap without exact exchange is narrow or closed, as it is here, HSE06's electronic permittivity can be far off.", "The structure's stability wasn't tested in HSE06. In r²SCAN+U a vibration at Γ is imaginary, at 51i cm⁻¹."]}, "run_times": {"this_property": ["HSE06 single point (20 atoms, 36 k-points, spin-polarised): 5.9 min on 16 vCPUs (AMD EPYC).", "HSE06 DFPT permittivity and Born charges with their ground state (20 atoms, 36 k-points, further k-points of its own for the field's response, spin-polarised): 17 min on 32 vCPUs (Intel Xeon).", "Together these used 10 vCPU-hours."]}}